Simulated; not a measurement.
{"reaction": "MgCl(NiPr2) → MgCl + NiPr2", "what": "Loss of NiPr2 from chloro(diisopropylamido)magnesium as a radical, in the gas", "ligands": {"NiPr2": "diisopropylamido"}, "about": "Each species is calculated as one uncharged molecule in vacuum, in its lowest form found, whatever its form in a real solid, liquid or vapour. Molecules are chosen to fill series, and some have never been made.", "series": ["Loss of NiPr2 from MCl(NiPr2) as a radical, in the gas", "Loss of X from MgClX as a radical, in the gas", "Loss of NiPr2 from Mg(NiPr2)Z as a radical, in the gas"], "method": {"program": "The DFT code, in Gaussian basis sets, with all electrons and scalar relativity (X2C).", "structures": "Shapes, conformers and spins were searched with the learned potential OrbMol-v2. The lowest few of each spin were then relaxed in PBE0-D3(BJ), which also gave the harmonic vibrations. That used x2c-TZVPPall on C and H, and the energies' basis on other atoms.", "energies": "Single points on those structures, each with a search for lower electronic states, in x2c-TZVPPall (quadruple zeta from K on) with added diffuse functions, and with no counterpoise correction. Open shells are unrestricted, and so is a singlet where that lowers it. Each species has the spin that is lowest in ωB97M-V, which is the main method. ωB97M(2) is a double hybrid.", "CCSD(T)": "On restricted Hartree–Fock orbitals, in x2c-TZVPPall, plus MP2's change on going to x2c-QZVPPall with added diffuse functions. Hf to Hg instead have cc-pwCVTZ-PP and cc-pwCVQZ-PP, with core potentials. The valence is correlated, with any shells just under it, and the rest is frozen. It isn't extrapolated to a complete basis.", "thermal_terms": "An ideal gas at 1 bar, of rigid rotors with PBE0-D3(BJ)'s unscaled harmonic vibrations. The entropy of modes under about 100 cm⁻¹ is damped by Grimme's formula. Only one conformer counts, so entropies and free energies of floppy molecules are rough. All the methods share these terms, and the spin–orbit shift.", "charges_and_bond_orders": "Intrinsic charges and spin populations come from the DFT code's own form of intrinsic atomic orbitals, and bond orders are Wiberg–Mayer indices in similar orbitals.", "spin_orbit_coupling": "Only degenerate radicals' first-order lowering is counted, from their PBE0 orbitals, or for a free atom from the DFT code's built-in PBE atom."}, "check_against_measurements": "This reaction counts as unchecked, as the check had too few cases like it. On 36 measured main-group bond enthalpies (nearly all to H, halogens or alkyls, and none of them to Ga or In), ωB97M-V is off by a mean of 10 kJ/mol (3.1%), and passes the marks that were set beforehand.", "check_of_the_search": "Of 139 random reactions that were searched again, with 2.5 times the effort and other random starts, 0 of 263 species and 2 of 32 saddles came out over 4 kJ/mol lower. The largest fall in a barrier was 41 kJ/mol (13%). The reaction enthalpies moved by a mean of 0.1 kJ/mol (0.04%). That leaves out 1 whose repeat hadn't ended.", "products_less_reactants": {"enthalpy_at_298_K_kJ_per_mol": {"ωB97M-V": 303.6, "PBE0-D3(BJ)": 281.0, "r²SCAN-D4": 273.5, "ωB97M(2)": 292.1, "CCSD(T)": 306.1}, "agreement": "The 5 values agree on its sign. They span 33 kJ/mol, or 11% of ωB97M-V's.", "its_parts_kJ_per_mol": {"ωB97M-V electronic energy": 308.6, "spin–orbit shift": 0.0, "PBE0-D3(BJ) zero-point energy": -5.5, "heating to 298 K": 0.5}, "PBE0-D3(BJ)_entropy_at_298_K_J_per_mol_K": 163, "ωB97M-V_Gibbs_energy_at_1_bar_kJ_per_mol": {"298 K": 255, "500 K": 220, "700 K": 186}, "D3(BJ)_dispersion's_part_of_PBE0's_value_kJ_per_mol": 13.1}, "the_broken_bond_in_PBE0-D3(BJ)": {"ligand": "NiPr2", "distances_Å": {"Mg–N": 1.897}, "bond_order": 0.4, "relaxed_force_constant_N_per_m": 264, "ligand's_intrinsic_charge_e": -0.78, "ligand's_Bader_charge_e": -0.82, "electronic_energy_to_part_the_unrelaxed_fragments_kJ_per_mol": 297, "their_relaxation_afterwards_kJ_per_mol": {"the rest": 0, "the ligand": -13}}, "ceilings_on_the_rate": {"method": "A rough ceiling, as no path was searched: the equilibrium constant, times the rate at which the two products would rejoin if every collision of hard spheres 5 Å across did so, and at most kT/h. A barrier to rejoining, a change of spin or the need to line up makes the real rate lower, perhaps by powers of ten. It's the forward rate alone, in the high-pressure limit, so a small molecule at a reactor's pressure can be far slower, and a surface far faster. The rates aren't checked against measurements, and an error of 10 kJ/mol changes one 8-fold at 300 °C. The methods share their entropies, whose error can be tenfold too, and isn't in the spread.", "200 °C": {"log10_of_the_rate_per_s": {"ωB97M-V": -15.0, "PBE0-D3(BJ)": -12.5, "r²SCAN-D4": -11.7, "ωB97M(2)": -13.8, "CCSD(T)": -15.3}, "spread_across_methods_in_powers_of_ten": 3.6, "in_ωB97M-V": {"set_by": "the products' parting", "ΔH_kJ_per_mol": 302, "log10_of_the_prefactor_of_exp(−ΔH/RT)_per_s": 18.3}}, "300 °C": {"log10_of_the_rate_per_s": {"ωB97M-V": -9.2, "PBE0-D3(BJ)": -7.1, "r²SCAN-D4": -6.4, "ωB97M(2)": -8.1, "CCSD(T)": -9.4}, "spread_across_methods_in_powers_of_ten": 3.0, "in_ωB97M-V": {"set_by": "the products' parting", "ΔH_kJ_per_mol": 301, "log10_of_the_prefactor_of_exp(−ΔH/RT)_per_s": 18.3}}, "400 °C": {"log10_of_the_rate_per_s": {"ωB97M-V": -5.1, "PBE0-D3(BJ)": -3.3, "r²SCAN-D4": -2.7, "ωB97M(2)": -4.2, "CCSD(T)": -5.2}, "spread_across_methods_in_powers_of_ten": 2.5, "in_ωB97M-V": {"set_by": "the products' parting", "ΔH_kJ_per_mol": 300, "log10_of_the_prefactor_of_exp(−ΔH/RT)_per_s": 18.3}}}, "species": [{"species": "MgCl(NiPr2)", "name": "chloro(diisopropylamido)magnesium", "formula": "C6H14ClMgN", "spin": "singlet", "starts_relaxed": {"by the learned potential": 32, "by DFT, until clearly higher": 1}, "in_PBE0-D3(BJ)": {"bonds_to_the_centre": [{"ligand": "Cl", "count": 1, "distances_Å": {"Mg–Cl": 2.188}, "bond_order": 0.37, "relaxed_force_constant_N_per_m": 194, "ligand's_intrinsic_charge_e": -0.8}, {"ligand": "NiPr2", "count": 1, "distances_Å": {"Mg–N": 1.897}, "bond_order": 0.4, "relaxed_force_constant_N_per_m": 264, "ligand's_intrinsic_charge_e": -0.78}], "angles_degrees": {"Cl–Mg–N": [180]}, "centre's_charge_e": {"intrinsic": 1.59, "Bader": 1.68}, "dipole_moment_D": 2.95, "highest_filled_level_eV": -5.77, "orbital_gap_eV": 4.86, "zero_point_energy_kJ_per_mol": 510.7, "entropy_at_298_K_J_per_mol_K": 461, "strongest_harmonic_infrared_bands_[cm⁻¹,km/mol]": [[639, 76], [1234, 125], [2944, 83], [2991, 88], [3124, 119]], "atoms_Å": "Mg 0.000 0.000 0.000; Cl 0.408 1.914 0.978; C -1.119 -2.189 -3.150; C 0.047 -1.903 -2.209; C 0.820 -0.686 -2.690; N -0.358 -1.659 -0.847; C -1.049 -2.714 -0.147; C -0.224 -3.989 0.000; C -1.444 -2.186 1.222; H -0.769 -2.356 -4.171; H -1.815 -1.345 -3.153; H -1.671 -3.078 -2.842; H 0.736 -2.763 -2.266; H 1.697 -0.503 -2.057; H 1.184 -0.798 -3.712; H 0.175 0.204 -2.682; H -1.984 -2.984 -0.667; H 0.044 -4.405 -0.972; H 0.702 -3.777 0.542; H -0.779 -4.756 0.545; H -1.994 -2.921 1.812; H -0.548 -1.924 1.803; H -2.088 -1.302 1.132"}}, {"species": "MgCl", "name": "magnesium monochloride", "formula": "ClMg", "spin": "doublet", "⟨S²⟩_in_ωB97M-V": 0.751, "starts_relaxed": {"by the learned potential": 8, "by DFT, until clearly higher": 1}, "in_PBE0-D3(BJ)": {"bonds_to_the_centre": [{"ligand": "Cl", "count": 1, "distances_Å": {"Mg–Cl": 2.211}, "bond_order": 0.33, "relaxed_force_constant_N_per_m": 173, "ligand's_intrinsic_charge_e": -0.87}], "centre's_charge_e": {"intrinsic": 0.87, "Bader": 0.87}, "centre's_intrinsic_spin_population": 0.88, "dipole_moment_D": 3.41, "highest_filled_level_eV": -5.79, "orbital_gap_eV": 2.95, "zero_point_energy_kJ_per_mol": 2.7, "entropy_at_298_K_J_per_mol_K": 234, "strongest_harmonic_infrared_bands_[cm⁻¹,km/mol]": [[452, 73]], "atoms_Å": "Mg 0.000 0.000 0.000; Cl 0.024 0.766 2.074"}}, {"species": "NiPr2", "name": "diisopropylaminyl radical", "formula": "C6H14N", "smiles": "CC(C)[N]C(C)C", "spin": "doublet", "⟨S²⟩_in_ωB97M-V": 0.754}], "run_times": ["search over shapes, conformers and spins, with the learned potential OrbMol-v2, 3 runs (2 to 23 atoms): 18 to 93 s each on 4 vCPUs (AMD EPYC).", "PBE0-D3(BJ) relaxations and vibrations, in the DFT code, 2 runs (21 to 23 atoms): 71 to 177 s each on 8 vCPUs (AMD EPYC).", "single points in four functionals, with PBE0's charges and bond orders, in the DFT code, 2 runs (21 to 23 atoms): 65 to 133 s each on 8 vCPUs (AMD EPYC).", "PBE0-D3(BJ) relaxations and vibrations, in the DFT code (2 atoms): 16 s on 4 vCPUs (AMD EPYC).", "single points in four functionals, with PBE0's charges and bond orders, in the DFT code (2 atoms): 14 s on 4 vCPUs (AMD EPYC).", "CCSD(T) in a triple-zeta basis, and MP2 in a quadruple-zeta one, in the DFT code, 2 runs (21 to 23 atoms): 467 to 586 s each on 32 vCPUs (AMD EPYC).", "CCSD(T) in a triple-zeta basis, and MP2 in a quadruple-zeta one, in the DFT code (2 atoms): 9 s on 4 vCPUs (AMD EPYC).", "CCSD(T) in a triple-zeta basis, and MP2 in a quadruple-zeta one, in the DFT code, in which at least one calculation stopped for want of memory (21 atoms): 104 s on 16 vCPUs (AMD EPYC).", "PBE0-D3(BJ) single points of the two unrelaxed fragments, in the DFT code (21 atoms): 11 s on 8 vCPUs (AMD EPYC)."]}